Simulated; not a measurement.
{"material": "amorphous SiO₂/largely crystalline HfO₂ with an oxide layer of 75% Gd and 25% Li", "family": "dipole layers between amorphous silica and largely crystalline hafnia", "design": {"dopant": "Gd", "codopant": "Li", "share": 25}, "added_cations_1e14_per_cm2": {"Gd": 5.44, "Li": 1.81}, "method": "Learned potentials made this structure. NEP89 quenched the two films, and PET-MAD relaxed them, and then, with every mass set to 25 u, melted the middle of the stack at 5000 K, held it at 3200 K for 4.5 ps, cooled it to 1400 K in 9 ps and then to 100 K, and relaxed it. r²SCAN in VASP at 420 eV (PAW, Γ point, dipole correction) then relaxed it for up to 12 steps, towards 0.12 eV/Å. Atoms tagged 0 stayed where the potentials put them, and those tagged 2 moved as one body. A threshold shift is the vacuum step of a blank, which is the same stack with a layer of HfO₂, less this stack's. The learned potential is poor for open 4f shells, so it melted Y in place of Gd, and only the DFT relaxation tells the two apart. There Gd is trivalent, with its 4f electrons held in the core, so their levels are left out of the gap. Our DFT code has no PAW file of Eu, Gd or Yb with 4f in the core, so VASP calculated these cells. The undoped ones are our DFT code's.", "check_against_measurements": "This method missed its check: for six elements, differences between mean shifts were 0.32 V off, where 0.25 was allowed and predicting no change gives 0.44. That supports a large change's direction, and not its size. The other quantities are unchecked. Measured with Gd alone, in other stacks: about −0.35 V from a cap of unknown dose, though +0.11 V without the gate's silicon overlayer (Caraveo-Frescas et al., Applied Physics Letters, 2012). No measured shift was compared for Li.", "limits": "There is no silicon channel, gate metal or fixed charge, and the layer was put at the interface by hand. The potentials have no explicit long-range electrostatics. PET-MAD's energies favour large dipoles more than r²SCAN's do, so it probably exaggerates differences between layers. The slab's free faces can set its gap. The melt's height is fixed by an assumed volume for each oxide, which the added thickness mostly repeats.", "note": "This is one small glass. Its step scatters from glass to glass by 0.6 to 1.2 V, depending on the layer, so only the mean of many is a prediction. A state's shares are of its weight inside VASP's PAW spheres, and another division would give other shares.", "zero_of_the_shifts": "The blank only adds HfO₂ to HfO₂, which should shift nothing, yet its vacuum step lies 0.26 ± 0.05 V from that of the stack with no layer, for an unknown cause. So the zero of these shifts is unsure by about that much, and those from the blank were mostly more negative than the measured ones.", "threshold_shift_of_all_cells_V": {"mean": -0.629, "standard_error": 0.085, "cells": 126, "mean_from_the_stack_with_no_layer": -0.366}, "r2SCAN": {"vacuum_step_hafnia_less_silica_eV": -1.3, "slab_gap_eV": 3.792, "highest_filled_state_shares": {"Si": 0.01, "O": 0.98, "Hf": 0.0, "Gd": 0.0, "Li": 0.0}, "lowest_empty_state_shares": {"Si": 0.0, "O": 0.17, "Hf": 0.8, "Gd": 0.03, "Li": 0.0}, "threshold_shift_V": -0.226, "largest_force_left_eV_per_angstrom": 0.279, "dopants": {"Gd": {"effective_coordination_number": 5.58, "oxygen_bond_angstrom": 2.303, "share_of_its_oxygens_on_Si": 0.24, "share_of_its_oxygens_on_Hf": 0.64}, "Li": {"effective_coordination_number": 2.54, "oxygen_bond_angstrom": 1.888, "share_of_its_oxygens_on_Si": 0.83, "share_of_its_oxygens_on_Hf": 0.17}}, "Si_O_Si_bridges": 45, "oxygens_on_one_Si": 6, "O_O_bonds": 0}, "structure_from_the_learned_potentials": {"cell_angstrom": [10.5, 10.5, 29.0], "elements": "Si Si O O Si O Si O Si Si O O O O O O Si O O Si O O Si O O O O O Si O O O O Si O O Si Si O O Si O Si Si O O Si Si O O O O O O Si O O O O O O O Si O O Si O Si Si O O Si O O O Hf Hf O Hf Hf O Hf Hf O O O O O O Hf O O O O O O O O O Hf Hf O O O Hf Hf O O O Hf O O O O Hf O Hf O O Hf Hf O Hf Hf Hf Hf O O O O O Hf O Hf O O O O O Hf O O O Hf Gd O O O O O O O Li Gd Gd Gd O Gd O Li Gd O", "tags": "101011110001111000100001101100000001100111100011101010011100011000010001112212221112122122111221222121121112122221211122121121211122221121211122111111111111111111", "positions_angstrom": [[10.066, 3.728, 12.168], [3.743, 7.962, 6.367], [9.576, 9.542, 10.417], [6.683, 7.696, 8.262], [9.575, 6.667, 12.29], [1.262, 7.927, 9.648], [8.262, 10.335, 10.995], [2.703, 5.622, 9.407], [7.82, 4.75, 7.42], [2.595, 2.684, 7.696], [5.491, 1.182, 6.533], [2.79, 1.281, 12.805], [5.983, 4.959, 12.635], [5.086, 0.194, 13.586], [6.773, 9.863, 10.333], [7.615, 5.301, 8.938], [2.109, 6.927, 8.676], [10.08, 1.79, 8.533], [6.238, 6.736, 10.724], [6.416, 6.373, 9.146], [4.412, 10.348, 8.495], [3.906, 3.559, 8.016], [4.159, 0.345, 6.959], [8.434, 1.37, 10.926], [5.724, 7.57, 13.333], [9.396, 4.462, 7.257], [5.176, 2.55, 12.422], [4.547, 0.529, 10.954], [6.806, 7.455, 6.65], [1.114, 6.364, 7.544], [6.284, 1.548, 9.03], [2.072, 2.208, 9.133], [2.573, 7.153, 5.515], [4.028, 4.717, 9.137], [5.128, 5.672, 8.484], [10.47, 3.462, 10.577], [10.144, 8.184, 9.768], [6.64, 1.864, 7.464], [7.368, 5.939, 6.395], [0.551, 2.694, 13.002], [1.188, 1.267, 12.496], [10.42, 5.303, 12.546], [9.71, 9.485, 13.473], [9.496, 8.738, 6.722], [3.752, 9.564, 6.067], [1.523, 3.654, 7.023], [4.387, 1.095, 12.468], [0.556, 2.142, 9.787], [4.401, 4.226, 10.642], [0.493, 5.216, 5.327], [10.151, 7.949, 13.13], [6.892, 3.44, 7.187], [8.521, 3.567, 12.608], [9.544, 8.254, 8.283], [1.056, 6.641, 5.952], [9.585, 6.976, 10.692], [8.308, 9.773, 12.612], [0.876, 1.052, 10.933], [3.296, 7.754, 7.931], [2.926, 1.389, 6.806], [8.011, 1.134, 7.067], [0.453, 0.016, 13.219], [4.609, 4.083, 12.26], [10.473, 7.84, 5.77], [5.292, 7.533, 6.034], [9.605, 1.288, 7.039], [10.063, 10.273, 6.657], [5.514, 0.256, 9.693], [0.107, 3.94, 6.319], [7.954, 8.522, 6.18], [10.096, 2.412, 5.93], [6.447, 6.533, 12.346], [0.567, 2.04, 19.886], [8.644, 8.969, 19.026], [1.928, 3.933, 21.856], [8.648, 0.432, 23.238], [7.109, 2.211, 18.496], [4.646, 7.438, 21.662], [3.401, 0.434, 23.247], [6.062, 2.184, 22.137], [0.7, 7.384, 17.981], [1.872, 5.688, 18.082], [9.721, 0.876, 16.179], [9.899, 3.936, 21.652], [0.782, 2.243, 16.282], [9.898, 0.435, 21.656], [4.697, 2.187, 23.614], [5.887, 9.266, 19.903], [4.647, 0.438, 21.66], [0.815, 5.684, 22.138], [0.483, 3.994, 18.167], [8.025, 6.479, 12.723], [8.525, 2.134, 19.908], [9.896, 7.435, 21.652], [1.927, 7.436, 21.857], [0.469, 0.298, 17.85], [9.945, 2.187, 23.612], [7.505, 9.185, 23.661], [7.505, 5.68, 23.667], [6.898, 9.347, 18.073], [6.062, 9.184, 22.14], [3.509, 9.207, 15.817], [3.252, 2.193, 19.769], [2.255, 2.184, 23.673], [9.951, 7.445, 19.542], [9.766, 0.354, 19.521], [5.835, 3.756, 18.075], [2.256, 9.185, 23.672], [0.473, 9.24, 20.072], [3.4, 7.434, 23.249], [7.177, 0.434, 21.846], [4.647, 3.942, 21.662], [1.927, 0.434, 21.859], [3.422, 9.122, 19.363], [0.814, 2.184, 22.141], [8.505, 3.607, 17.845], [10.144, 4.038, 16.246], [5.769, 5.669, 19.974], [9.946, 9.18, 23.612], [8.651, 7.431, 23.239], [9.581, 4.047, 19.593], [7.504, 2.182, 23.661], [4.345, 0.453, 19.526], [4.547, 7.296, 19.418], [0.814, 9.183, 22.141], [1.812, 2.162, 18.211], [7.177, 3.934, 21.847], [5.577, 5.507, 15.751], [8.858, 2.463, 15.378], [3.172, 0.737, 17.674], [7.174, 7.432, 21.854], [3.4, 3.934, 23.248], [9.946, 5.682, 23.609], [8.65, 3.932, 23.237], [8.36, 0.645, 17.716], [5.385, 2.642, 15.368], [4.697, 5.685, 23.624], [6.051, 7.488, 17.902], [2.254, 5.685, 23.668], [4.421, 3.946, 19.537], [0.578, 5.672, 20.016], [8.658, 5.865, 19.174], [4.699, 9.187, 23.618], [6.06, 5.682, 22.145], [5.041, 7.673, 15.602], [3.262, 5.655, 19.662], [8.502, 5.119, 15.731], [3.405, 7.031, 17.561], [9.458, 9.766, 15.059], [1.335, 5.149, 16.115], [6.362, 9.382, 16.098], [5.784, 0.615, 18.018], [7.518, 2.825, 11.177], [7.247, 3.802, 14.434], [2.212, 9.093, 17.538], [3.879, 4.182, 15.555], [3.082, 3.826, 17.772], [7.084, 5.465, 17.536], [3.546, 4.422, 13.381], [6.366, 9.388, 13.122], [4.827, 0.499, 15.804], [5.787, 2.162, 20.06]]}, "structure_after_r2SCAN": {"cell_angstrom": [10.5, 10.5, 29.0], "elements": "Si Si O O Si O Si O Si Si O O O O O O Si O O Si O O Si O O O O O Si O O O O Si O O Si Si O O Si O Si Si O O Si Si O O O O O O Si O O O O O O O Si O O Si O Si Si O O Si O O O Hf Hf O Hf Hf O Hf Hf O O O O O O Hf O O O O O O O O O Hf Hf O O O Hf Hf O O O Hf O O O O Hf O Hf O O Hf Hf O Hf Hf Hf Hf O O O O O Hf O Hf O O O O O Hf O O O Hf Gd O O O O O O O Li Gd Gd Gd O Gd O Li Gd O", "tags": "101011110001111000100001101100000001100111100011101010011100011000010001112212221112122122111221222121121112122221211122121121211122221121211122111111111111111111", "positions_angstrom": [[10.054, 3.641, 12.115], [3.743, 7.962, 6.367], [9.529, 9.409, 10.47], [6.683, 7.696, 8.262], [9.607, 6.524, 12.145], [1.269, 7.929, 9.65], [8.198, 10.226, 10.988], [2.715, 5.631, 9.427], [7.82, 4.75, 7.42], [2.595, 2.684, 7.696], [5.491, 1.182, 6.533], [2.749, 1.15, 12.859], [6.026, 4.796, 12.489], [5.053, -0.066, 13.392], [6.718, 9.822, 10.296], [7.615, 5.301, 8.938], [2.109, 6.927, 8.676], [10.08, 1.79, 8.533], [6.225, 6.712, 10.704], [6.416, 6.373, 9.146], [4.412, 10.348, 8.495], [3.906, 3.559, 8.016], [4.159, 0.345, 6.959], [8.437, 1.254, 10.934], [5.719, 7.339, 13.28], [9.396, 4.462, 7.257], [5.143, 2.436, 12.43], [4.458, 0.56, 10.87], [6.806, 7.455, 6.65], [1.114, 6.364, 7.544], [6.284, 1.548, 9.03], [2.072, 2.208, 9.133], [2.573, 7.153, 5.515], [4.028, 4.717, 9.137], [5.128, 5.672, 8.484], [10.48, 3.388, 10.548], [10.144, 8.11, 9.752], [6.64, 1.864, 7.464], [7.368, 5.939, 6.395], [0.512, 2.612, 13.003], [1.141, 1.168, 12.514], [10.456, 5.192, 12.483], [9.676, 9.276, 13.333], [9.496, 8.738, 6.722], [3.752, 9.564, 6.067], [1.523, 3.654, 7.023], [4.347, 0.973, 12.422], [0.576, 2.078, 9.78], [4.422, 4.098, 10.566], [0.493, 5.216, 5.327], [10.245, 7.831, 12.883], [6.892, 3.44, 7.187], [8.5, 3.485, 12.462], [9.544, 8.254, 8.283], [1.056, 6.641, 5.952], [9.61, 6.799, 10.542], [8.234, 9.619, 12.581], [0.89, 0.982, 10.933], [3.296, 7.754, 7.931], [2.926, 1.389, 6.806], [8.011, 1.134, 7.067], [0.327, -0.049, 13.239], [4.618, 3.976, 12.164], [10.473, 7.84, 5.77], [5.292, 7.533, 6.034], [9.605, 1.288, 7.039], [10.063, 10.273, 6.657], [5.493, 0.253, 9.679], [0.107, 3.94, 6.319], [7.954, 8.522, 6.18], [10.096, 2.412, 5.93], [6.487, 6.374, 12.278], [0.384, 1.537, 19.554], [8.494, 8.408, 18.655], [1.776, 3.369, 21.48], [8.496, -0.132, 22.862], [6.941, 1.668, 18.179], [4.494, 6.874, 21.287], [3.249, -0.13, 22.872], [5.91, 1.62, 21.762], [0.504, 6.784, 17.627], [1.713, 5.138, 17.808], [9.59, 0.442, 15.936], [9.746, 3.372, 21.276], [0.695, 1.728, 15.981], [9.745, -0.129, 21.28], [4.545, 1.624, 23.238], [5.754, 8.73, 19.559], [4.495, -0.126, 21.284], [0.662, 5.12, 21.762], [0.312, 3.476, 17.8], [8.068, 6.39, 12.609], [8.351, 1.56, 19.591], [9.744, 6.872, 21.277], [1.775, 6.872, 21.482], [0.294, -0.172, 17.567], [9.793, 1.623, 23.236], [7.353, 8.621, 23.286], [7.352, 5.116, 23.291], [6.747, 8.837, 17.73], [5.91, 8.62, 21.764], [3.299, 8.702, 15.542], [3.088, 1.641, 19.467], [2.102, 1.621, 23.298], [9.782, 6.881, 19.194], [9.579, -0.212, 19.189], [5.67, 3.216, 17.767], [2.103, 8.621, 23.297], [0.309, 8.677, 19.7], [3.247, 6.871, 22.874], [7.024, -0.13, 21.47], [4.495, 3.378, 21.286], [1.775, -0.129, 21.484], [3.299, 8.56, 19.001], [0.662, 1.62, 21.766], [8.325, 3.035, 17.546], [10.106, 3.546, 15.853], [5.629, 5.127, 19.598], [9.794, 8.617, 23.236], [8.499, 6.867, 22.863], [9.431, 3.455, 19.24], [7.352, 1.618, 23.285], [4.178, -0.094, 19.196], [4.394, 6.753, 19.07], [0.661, 8.62, 21.765], [1.653, 1.642, 17.927], [7.025, 3.37, 21.472], [5.551, 4.979, 15.452], [8.733, 1.974, 15.071], [2.979, 0.198, 17.407], [7.022, 6.868, 21.478], [3.247, 3.37, 22.873], [9.794, 5.118, 23.233], [8.498, 3.368, 22.861], [8.184, 0.112, 17.41], [5.163, 2.173, 15.169], [4.544, 5.121, 23.248], [5.883, 7.0, 17.562], [2.102, 5.121, 23.293], [4.259, 3.396, 19.208], [0.454, 5.118, 19.661], [8.528, 5.29, 18.922], [4.546, 8.623, 23.243], [5.908, 5.118, 21.77], [4.845, 7.167, 15.35], [3.124, 5.123, 19.35], [8.469, 4.645, 15.499], [3.248, 6.45, 17.234], [9.382, 9.287, 14.924], [1.296, 4.608, 15.798], [6.197, 8.925, 15.76], [5.613, 0.08, 17.711], [7.649, 2.81, 10.88], [7.08, 3.369, 14.234], [1.955, 8.542, 17.221], [3.728, 3.769, 15.348], [2.905, 3.291, 17.535], [6.968, 4.957, 17.284], [3.504, 4.348, 13.213], [6.439, 9.137, 13.437], [4.568, 0.047, 15.582], [5.615, 1.608, 19.716]]}, "run_times": ["melt and quench of 2 cells with the learned potential PET-MAD, 64 runs (162 atoms): 2,185 to 7,418 s each on 4 vCPUs (AMD EPYC, Intel Xeon).", "r²SCAN relaxation in VASP, 126 runs (162 atoms): 1,263 to 5,955 s each on 16 vCPUs (AMD EPYC, Intel Xeon).", "HSE06 single point in VASP, 4 runs (162 atoms): 1,555 to 2,656 s each on 16 vCPUs (AMD EPYC)."]}